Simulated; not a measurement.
{"formula": "Hf2MoNi", "space_group": "Fm-3m", "property": "relaxed structure and formation energy", "method": {"name": "r²SCAN", "program": "dft", "known_error": "On alloys and other crystals with few anions or none in our tests, it missed measured formation enthalpies by 0.05 eV per atom and volumes by 1.5% on average. Its competing phases and elements may have used any of our builds. Put on one zero, their energies agreed within 0.13 meV per atom in nine of ten, but about one magnetic run in fifty ended in another state."}, "notes": ["A learned potential took the relaxation's first steps, and DFT finished it. No distortion of lower symmetry was looked for, except any that an order of spins or orbitals brings, so the crystal may be unstable against one.", "The values with spin–orbit coupling rest on a further run, with no atom moved. All the others leave it out.", "The hull is built from a list of measured and predicted phases of these elements, in the same method. Most of those were relaxed by a learned potential and then loosely by DFT, which in a few left the potential's cell as it was.", "In our tests the cohesive energies of 22 transition metals missed by 0.4 eV per atom on average, and a compound carries its elements' errors in proportion.", "The states at the Fermi level are averaged over about 0.1 eV.", "The formation energy is relative to hcp Hf, bcc Mo and ferromagnetic fcc Ni.", "Our list of phases has no other structure of this formula, so none was compared."], "values": {"formation_energy_eV_per_atom": -0.232, "energy_above_hull_meV_per_atom": 92, "cohesive_energy_eV_per_atom": 5.98, "band_gap_eV": 0.0, "states_at_fermi_level_per_eV_per_atom": 0.48, "unenhanced_sommerfeld_coefficient_mJ_per_K2_per_mol_of_atoms": 1.12, "density_g_per_cm3": 12.59, "volume_Å3_per_atom": 16.88, "magnetic_order": "none", "formation_energy_with_spin_orbit_eV_per_atom": -0.238, "band_gap_with_spin_orbit_eV": 0.0, "states_at_fermi_level_with_spin_orbit_per_eV_per_atom": 0.48, "dimensions_of_bonding": 3, "is_polar": false, "nearest_neighbours_Å": {"Hf–Mo": 2.8, "Hf–Ni": 2.8}, "neighbours": {"Hf": "4 Ni at 2.80 Å, 4 Mo at 2.80 Å and 6 Hf at 3.23 Å", "Mo": "8 Hf at 2.80 Å and 6 Ni at 3.23 Å", "Ni": "8 Hf at 2.80 Å and 6 Mo at 3.23 Å"}, "lowest_mixture_of_other_formulas": [{"formula": "HfNi", "space_group": "Cmcm", "share_of_atoms": 0.458, "formation_energy_eV_per_atom": -0.5, "structure_is_from": "the Materials Project"}, {"formula": "Hf9Mo4Ni", "space_group": "P6_3/mmc", "share_of_atoms": 0.292, "formation_energy_eV_per_atom": -0.181, "structure_is_from": "the Materials Project"}, {"formula": "HfMo2", "space_group": "Fd-3m", "share_of_atoms": 0.25, "formation_energy_eV_per_atom": -0.166, "structure_is_from": "the Materials Project"}], "energy_above_that_mixture_meV_per_atom": 92}, "structure": {"cell": {"a": 6.463}, "sites": [["Hf", "8c", 0.25, 0.25, 0.25], ["Mo", "4a", 0, 0, 0], ["Ni", "4b", 0.5, 0.5, 0.5]], "relaxed_in": "r²SCAN", "before_relaxation": {"source": "a calculated one from the Alexandria database", "space_group": "Fm-3m", "cell": {"a": 6.498}, "sites": [["Hf", "8c", 0.25, 0.25, 0.25], ["Mo", "4a", 0, 0, 0], ["Ni", "4b", 0.5, 0.5, 0.5]]}}, "notes_on_the_results": {"notes": ["The relaxed crystal is itself among the listed phases, one built by analogy with a form of Hf₂MoPt.", "No lower state came from starting with parallel or opposed spins. The first, coarse run had moments, which died in the relaxation."]}, "run_times": {"relaxation_and_ground_state": ["The learned potential PET-OMat, first guess at the structure, which DFT may not use (4 atoms): 7 s on 4 vCPUs (Intel Xeon).", "r²SCAN single point, 7 runs: from 6 s (4 atoms, 8×8×8 k-mesh, light settings) to 31 s (8 atoms, 256 k-points, spin-polarised, light settings) on 4 vCPUs (Intel Xeon), summing to 1.7 min.", "r²SCAN relaxation, 3 runs (4 atoms, 4 steps): from 17 s to 27 s (both of those: 8×8×8 k-mesh, spin-polarised) on 4 vCPUs (Intel Xeon), summing to 68 s.", "r²SCAN single point with band energies (4 atoms, 9×9×9 k-mesh, bands at 132 k-points): 12 s on 4 vCPUs (Intel Xeon).", "r²SCAN single point with density of states (4 atoms, 13×13×13 k-mesh): 15 s on 4 vCPUs (Intel Xeon).", "r²SCAN+SOC single point with density of states (4 atoms, 13×13×13 k-mesh): 12 s on 16 vCPUs (Intel Xeon).", "Together these used 17 vCPU-minutes."]}}